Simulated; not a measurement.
{"formula": "Sc5MgGa4", "space_group": "P4/mmm", "property": "plasma frequency and Fermi velocity", "method": {"name": "r²SCAN", "program": "The DFT code and BoltzTraP2 26.3.1", "known_error": "In our tests on 28 metals, its plasma frequencies missed the measured ones by 13% in the median and were mostly too high, most of all in the magnets Fe and FeSn, at 1.7 and 2.6 times the measured."}, "notes": ["BoltzTraP2 interpolated the bands from 1810 irreducible k-points. The sums over the Fermi surface are at 300 K, without spin–orbit coupling. The plasma frequency is Drude's, unscreened. All electrons are taken to have one mean free path λ, which isn't calculated. Correlations that make electrons heavier are left out."], "values": {"plasma_frequency_eV": 2.96, "rms_fermi_velocity_1e5_m_per_s": 3.57, "resistivity_times_mean_free_path_1e-16_ohm_m2": 22.1, "lowest_plasma_frequency_eV": 2.04, "highest_plasma_frequency_eV": 3.33, "resistivity_times_mean_free_path_along_best_axis_1e-16_ohm_m2": 17.4, "resistivity_times_mean_free_path_along_worst_axis_1e-16_ohm_m2": 47.6}, "structure": {"cell": {"a": 3.392, "c": 16.895}, "sites": [["Sc", "1a", 0, 0, 0], ["Sc", "2g", 0, 0, 0.1936], ["Sc", "2g", 0, 0, 0.3872], ["Mg", "1d", 0.5, 0.5, 0.5], ["Ga", "2h", 0.5, 0.5, 0.097], ["Ga", "2h", 0.5, 0.5, 0.2935]], "relaxed_in": "r²SCAN", "starting_structure": "a calculated one from the Alexandria database"}, "ground_state": {"method": "r²SCAN", "program": "dft", "energy_above_hull_meV_per_atom": 83, "magnetic_order": "none"}, "notes_on_the_results": {"notes": ["The plasma frequency is 3.33 eV in the ab plane and 2.04 along c, with a root mean square of 2.96. On their own k-mesh, these sums have 0.51 states per eV and atom at the Fermi level.", "The resistivity times λ is 17.4 × 10⁻¹⁶ Ω m² in the ab plane and 47.6 along c, with a harmonic mean of 22.1."]}, "run_times": {"this_property": ["r²SCAN single point with band energies (10 atoms, 256 k-points, bands at 56 k-points): 18 s on 4 vCPUs (AMD EPYC).", "r²SCAN single point with band energies, 9 runs (10 atoms, 256 k-points): from 11 s (bands at 320 k-points) to 22 s (bands at 905 k-points) on 16 vCPUs (AMD EPYC), summing to 2.4 min.", "BoltzTraP2, band interpolation and Boltzmann transport, 5 runs (10 atoms): from 4 s (10 bands, 56 irreducible k-points) to 29 s (10 bands, 1,810 irreducible k-points) on 4 vCPUs (AMD EPYC), summing to 50 s.", "Together these used 42 vCPU-minutes."]}}